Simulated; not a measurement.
{"formula": "Mg2SeS", "space_group": "R-3m", "property": "self-trapping of a carrier as a small polaron", "of": {"carrier": "electron"}, "method": {"name": "r²SCAN supercell at one k-point, searched from several distortions in PBEsol, with the carrier's self-interaction avoided by taking its energy from an orbital of the distorted, neutral cell and its forces from a run with a twentieth of it", "program": "VASP 6.6.1, with our DFT code for the permittivities", "known_error": "In 34 cases in oxides and halides, of which only three were free holes, it agreed with measurement on whether a carrier traps itself."}, "notes": ["A starting distortion around a single atom was calculated for Mg, and for no other element.", "The remaining notes are on the crystal's structure and ground state.", "The gap in r²SCAN is typically 20 to 30% too narrow, by our tests."], "values": {"trapping_energy_eV": 0.0}, "structure": {"cell": {"a": 3.775, "c": 18.497}, "sites": [["Mg", "6c", 0, 0, 0.2469], ["Se", "3a", 0, 0, 0], ["S", "3b", 0, 0, 0.5]], "relaxed_in": "r²SCAN", "starting_structure": "a calculated one from the Alexandria database"}, "ground_state": {"method": "r²SCAN", "program": "our DFT code", "energy_above_hull_meV_per_atom": 19, "magnetic_order": "none"}, "notes_on_the_results": {"notes": ["The supercell has 48 atoms, and its images lie 10.0 Å apart. In that cell, at one mean-value k-point, away from Γ, VASP relaxed two starting distortions with PBEsol, in which none bound the electron, and then the likeliest of them with r²SCAN. In r²SCAN, at that k-point, the undistorted cell's lowest empty orbital is 74% on Mg, 17% on Se and 10% on S, counting only what lies within spheres about the atoms, which would miss much of it if it is s-like.", "No self-trapped electron was found. From the likeliest starting structure it spread too far to count as localised in both functionals, even when the forces that it exerts on the atoms were artificially increased. So the trapping energy is given as 0. A large polaron, wider than the cell, isn't ruled out."]}, "run_times": {"this_property": ["Our DFT code, r²SCAN single point (4 atoms, 108 k-points): 4 s on 4 vCPUs (Intel Xeon).", "Our DFT code, r²SCAN DFPT Γ-point phonons, permittivity and Born charges with their ground state (4 atoms, 108 k-points, further k-points of its own for the field's response): 18 s on 4 vCPUs (AMD EPYC)."]}}